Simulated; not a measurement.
{"formula": "V2Zn", "space_group": "P2_1/m", "property": "plasma frequency and Fermi velocity", "method": {"name": "r²SCAN", "program": "The DFT code and BoltzTraP2 26.3.1", "known_error": "In our tests on 28 metals, its plasma frequencies missed the measured ones by 13% in the median and were mostly too high, most of all in the magnets Fe and FeSn, at 1.7 and 2.6 times the measured."}, "notes": ["BoltzTraP2 interpolated the bands from 1808 irreducible k-points. The sums over the Fermi surface are at 300 K, without spin–orbit coupling. The plasma frequency is Drude's, unscreened. All electrons are taken to have one mean free path λ, which isn't calculated. Correlations that make electrons heavier are left out.", "These are the figures of the magnetic order that is given, and can change much with that order.", "The remaining notes are on the crystal's structure and ground state.", "A non-collinear magnetic order, of which none was calculated, may be lower.", "r²SCAN can give a metal moments that are too large, or that the real one lacks, and can choose the wrong order.", "r²SCAN's large moments on V made several metals' volumes over 5% too large in our tests."], "values": {"plasma_frequency_eV": 2.92, "rms_fermi_velocity_1e5_m_per_s": 2.52, "resistivity_times_mean_free_path_1e-16_ohm_m2": 15.6, "lowest_plasma_frequency_eV": 2.3, "highest_plasma_frequency_eV": 3.27, "resistivity_times_mean_free_path_along_best_axis_1e-16_ohm_m2": 12.6, "resistivity_times_mean_free_path_along_worst_axis_1e-16_ohm_m2": 25.2, "spin_polarisation_of_current_percent": 8}, "structure": {"cell": {"a": 2.666, "b": 4.214, "c": 7.403, "beta": 91.89}, "sites": [["V", "2e", 0.0007, 0.25, 0.2522], ["V", "2e", 0.6654, 0.25, 0.5709], ["Zn", "2e", 0.4545, 0.25, 0.9108]], "relaxed_in": "r²SCAN", "starting_structure": "a calculated one from the Alexandria database"}, "ground_state": {"method": "r²SCAN", "program": "dft", "energy_above_hull_meV_per_atom": 21, "magnetic_order": "ferrimagnetic"}, "notes_on_the_results": {"notes": ["The plasma frequency is 3.27 eV along b, 3.11 at 5° from a and 2.30 at 5° from the normal to the ab plane, with a root mean square of 2.92.", "The resistivity times λ is 12.6 × 10⁻¹⁶ Ω m² along b, 13.7 at 2° from a and 25.2 at 2° from the normal to the ab plane, with a harmonic mean of 15.6.", "The mean plasma frequency is 2.15 eV for the majority spin and 1.99 eV for the minority spin, which add in squares. In these sums the two spins have 0.34 and 0.38 states per eV and atom, with root-mean-square velocities of 2.70 and 2.35 × 10⁵ m/s. With one relaxation time, the current's spin polarisation is 8%, in favour of the majority spin.", "The remaining notes are on the crystal's structure and ground state.", "The crystal lies 21 meV per atom above another structure of this formula, one from Alexandria in space group Fmmm."]}, "run_times": {"this_property": ["r²SCAN single point with band energies, 6 runs (6 atoms, 1,200 k-points, spin-polarised): from 16 s (bands at 259 k-points) to 24 s (bands at 320 k-points) on 16 vCPUs (AMD EPYC), summing to 2.1 min.", "BoltzTraP2, band interpolation and Boltzmann transport, 3 runs (6 atoms, 11 bands): from 5 s (259 irreducible k-points) to 17 s (1,808 irreducible k-points) on 4 vCPUs (AMD EPYC), summing to 27 s.", "Together these used 35 vCPU-minutes."]}}